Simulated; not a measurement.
{"formula": "Ca2Zn6Sn", "space_group": "P-3m1", "property": "Mössbauer parameters", "of": {"nucleus": "119Sn"}, "method": {"name": "r²SCAN", "program": "dft", "known_error": "In our tests its isomer shifts missed 27 measured ones by 0.12 mm/s on average, and its splittings were typically a quarter off, and too large for tin(II)."}, "notes": ["The parameters are for atoms at rest. Velocities are for the γ ray of 23.87 keV. The splitting has the sign of eQVzz, for the excited level's tabulated quadrupole moment Q of −132 mb (Stone, IAEA, INDC(NDS)-0833, 2021).", "The isomer shift is against CaSnO₃ or SnO₂, from the density at the nucleus by a straight line that is fitted to the measured shifts of 27 sites. How well it ranks similar crystals hasn't been tested.", "Spin–orbit coupling is left out, which can move the gradients at and beside Sn. In our tests it moved some heavy elements' by next to nothing, and Bi's in Bi₂Se₃ by over half."], "structure": {"cell": {"a": 5.75, "c": 6.096}, "sites": [["Ca", "2d", "1/3", "2/3", 0.1463], ["Zn", "6i", 0.1826, 0.8174, 0.6444], ["Sn", "1a", 0, 0, 0]], "relaxed_in": "r²SCAN", "starting_structure": "a calculated one from the Alexandria database"}, "values": {"sites": {"Sn": {"isomer_shift_mm_per_s": 1.82, "quadrupole_splitting_mm_per_s": -0.39, "Vzz_1e21_V_per_m2": 4.7, "asymmetry": 0, "Vzz_axis": "along c"}}}, "ground_state": {"method": "r²SCAN", "program": "dft", "energy_above_hull_meV_per_atom": 86, "magnetic_order": "none"}, "notes_on_the_results": {"notes": ["By Löwdin's projections, Sn's valence shell holds 1.59 s and 3.84 p electrons, of which the p orbital along the axis of Vzz holds 1.26 electrons, and the two across it 1.29 each on average. These counts move charge from anions to cations, so they compare only between sites with like neighbours, and to about 0.03 electron. In our tests an imbalance of under 0.2 electron followed the gradient poorly. In a few test crystals an s electron was worth about +3.6 mm/s of shift, and a p electron −0.4."]}, "run_times": {"this_property": ["r²SCAN single point with electric field gradients, 2 runs (9 atoms): 9 s (1,152 k-points) and 18 s (14×14×14 k-mesh) on 16 vCPUs (AMD EPYC).", "r²SCAN single point (9 atoms, 600 k-points): 20 s on 4 vCPUs (AMD EPYC).", "Together these used 8.5 vCPU-minutes."]}}